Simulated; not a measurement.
{"formula": "SrMg14FeO16", "space_group": "Pmmm", "property": "band gap and magnetic moments under pressure", "method": {"name": "r²SCAN+U (U = 2.5 eV on Fe), from cells of slightly less and more volume with the shape and atoms relaxed, at 0 K", "program": "dft", "known_error": "In our tests of r²SCAN on nine mostly stiff crystals without moments, the gap's dE/d ln V was on average 1.0 eV from the measured one and its dE/dP 7 meV per GPa, though a soft crystal's error per GPa can be many times that, and those tests say nothing of a magnet's slopes."}, "notes": ["The remaining notes are on the crystal's structure and ground state.", "In our tests on oxides, the gap in r²SCAN with a U missed measured ones by 0.5 eV on average, and was about as often too wide as too narrow.", "r²SCAN+U can choose the wrong magnetic order, or give one to a crystal that really has none."], "caution": "The crystal's structure or ground state is in some doubt; see the notes after the results.", "structure": {"cell": {"a": 4.359, "b": 8.539, "c": 8.596}, "sites": [["Sr", "1a", 0, 0, 0], ["Mg", "1c", 0, 0, 0.5], ["Mg", "1g", 0, 0.5, 0.5], ["Mg", "2o", 0.5, 0.2597, 0], ["Mg", "2p", 0.5, 0.2519, 0.5], ["Mg", "2s", 0.5, 0, 0.26], ["Mg", "2t", 0.5, 0.5, 0.2507], ["Mg", "4u", 0, 0.2559, 0.2578], ["Fe", "1e", 0, 0.5, 0], ["O", "1b", 0.5, 0, 0], ["O", "1d", 0.5, 0, 0.5], ["O", "1f", 0.5, 0.5, 0], ["O", "1h", 0.5, 0.5, 0.5], ["O", "2m", 0, 0.2704, 0], ["O", "2n", 0, 0.2528, 0.5], ["O", "2q", 0, 0, 0.2717], ["O", "2r", 0, 0.5, 0.2621], ["O", "4v", 0.5, 0.2501, 0.2496]], "relaxed_in": "r²SCAN+U (U = 2.5 eV on Fe)", "starting_structure": "a calculated one from the Materials Project"}, "values": {"gap_slope_with_pressure_meV_per_GPa": 35.8, "gap_slope_with_log_volume_eV": -5.55, "least_direct_gap_slope_with_log_volume_eV": null, "log_moment_slope_with_log_volume": 0.03, "hydrostatic_bulk_modulus_GPa": 155}, "ground_state": {"method": "r²SCAN+U", "program": "dft", "energy_above_hull_meV_per_atom": 110, "band_gap_eV": 2.73, "magnetic_order": "antiferromagnetic"}, "notes_on_the_results": {"notes": ["With 2% less and more volume (steps of 0.02 in ln V), and the shape and atoms relaxed, in the same magnetic order, the pressure changes by +3.23 and −2.97 GPa, which is a bulk modulus of 155 GPa. Each 1% of volume changes a by 0.37%, b by 0.30% and c by 0.33%.", "The r²SCAN+U gap changes by +114 meV when squeezed and by −108 meV when stretched, so dE/d ln V is −5.55 eV and dE/dP is 35.8 meV per GPa.", "The least direct gap is given no slope, since the cell folds the bands of a smaller one.", "The integral of the spin density's size, which is 0.12 μB per atom, changes by −0.07% when squeezed and by +0.06% when stretched, so d ln m/d ln V is 0.03.", "The remaining notes are on the crystal's structure and ground state.", "The lowest calculated mixture of competing phases rests on the fitted energy of Fe, with which that metal's compounds are usually off by 0.1 eV for each of its atoms, and seldom by over 0.3. Alloys and other metal-rich compounds of Fe are left out in r²SCAN+U, and one of them might lower the mixture."]}, "run_times": {"this_property": ["r²SCAN+U relaxation in a fixed cell, 6 runs (64 atoms, 81 k-points, spin-polarised): from 81 s (3 steps) to 4.3 min (2 steps) on 16 vCPUs (Intel Xeon), summing to 14 min.", "r²SCAN+U single point with band energies, 3 runs (64 atoms, 81 k-points, bands at 13 k-points, spin-polarised): 74 s to 3.9 min each on 16 vCPUs (Intel Xeon), summing to 6.3 min.", "Together these used 5.5 vCPU-hours."]}}